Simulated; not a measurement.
{"formula": "NiPdPt", "space_group": "Cmcm", "property": "magnetic ground state among collinear orders", "method": {"name": "r²SCAN", "program": "dft", "known_error": "On metals of V to Ni other than oxides and halides in our tests, it told rightly whether a magnet has a net moment or is an antiferromagnet in 82 of 96, made strong magnets' net moments 14% too large on average, and gave moments to 13 of 22 that have no magnetic order. Its competing phases and elements may have used any of our builds. Put on one zero, their energies agreed within 0.13 meV per atom in nine of ten, but about one magnetic run in fifty ended in another state."}, "notes": ["The moments are spins alone, and a site's is that within a sphere whose radius is about 0.4 of its atom's shortest bond.", "The values with spin–orbit coupling rest on a further run, with no atom moved and the spins started along c. All the others leave it out.", "Moments that are too large can reverse the polarisation's sign, as they do in iron.", "In our tests r²SCAN made most magnetic metals' net moments too large, a few by over half. A weak moment can be several times too large, and even a large one may not be real."], "caution": "Some of these results are doubtful; see the notes after them.", "values": {"magnetic_order": "ferromagnetic", "kind_of_order_is_decided_in_this_method": true, "net_moment_μB_per_formula_unit": 1.68, "magnetisation_T": 0.47, "site_moments_μB": {"Ni": 1.1, "Pd": 0.28, "Pt": 0.38}, "spin_polarisation_at_fermi_level_percent": -66, "with_spin_orbit": {"sizes_of_spin_moments_μB": {"Ni": 1.07, "Pd": 0.25, "Pt": 0.36}, "net_spin_moment_μB_per_formula_unit": 1.6}, "without_it_on_the_same_k_points": {"sizes_of_spin_moments_μB": {"Ni": 1.1, "Pd": 0.26, "Pt": 0.37}, "net_spin_moment_μB_per_formula_unit": 1.65}, "list_of_orders": [{"order": "parallel spins", "energy_meV_per_magnetic_atom": 0}, {"order": "spins opposed in none of the Ni–Ni pairs at 2.44 Å, none at 2.71 Å and all at 6.76 Å", "energy_meV_per_magnetic_atom": 15.3}, {"order": "spins opposed in all of the Ni–Ni pairs at 2.44 Å, none at 2.71 Å and all at 6.76 Å", "energy_meV_per_magnetic_atom": 40}, {"order": "spins opposed in all of the Ni–Ni pairs at 2.44 Å, none at 2.71 Å and none at 6.76 Å", "energy_meV_per_magnetic_atom": 47}]}, "structure": {"cell": {"a": 2.706, "b": 15.435, "c": 3.99}, "sites": [["Ni", "4c", 0, 0.0455, 0.25], ["Pd", "4c", 0, 0.2058, 0.25], ["Pt", "4c", 0, 0.3924, 0.25]], "relaxed_in": "r²SCAN", "starting_structure": "a calculated one from the Alexandria database"}, "ground_state": {"method": "r²SCAN", "program": "dft", "energy_above_hull_meV_per_atom": 46}, "notes_on_the_results": {"notes": ["By their coarse meshes of k-points, the list's energies can be several meV off.", "The polarisation is averaged over about 0.1 eV, and is negative since it favours the minority spin.", "This is the lowest state found from 12 collinear starts. The list's distances and energies, per Ni, are from rougher runs with fewer k-points, on the structure relaxed from parallel spins. With the two compared states relaxed and with the full k-points, the best other state lies 15.6 meV per Ni higher. The list leaves out further states, from +47 up."]}}